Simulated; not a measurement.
{"formula": "Sc4GePSe2", "space_group": "P2/m", "property": "optical response and colour of a metal", "method": {"name": "r²SCAN", "program": "dft", "known_error": "In our tests on 21 metals, its reflectance near 633 nm missed the measured one by 4 percentage points in the median, but by 19 to 28 in copper, TiN and AuAl₂, and in an earlier test by 38 in VN."}, "notes": ["The spectrum is that of independent particles, without local fields or spin–orbit coupling. The free electrons' damping isn't calculated, but taken as 0.1 eV. The transitions between bands are smeared by 0.1 eV, and their lifetimes, which would smooth peaks and dips, are left out.", "A reflectance is a flat surface's at normal incidence, and the colour is that of its mirror reflection in daylight. They and ε are means over polarisations. The film is free-standing and has that mean ε, and the sunlight is AM1.5G. The sphere is far smaller than the wavelength, and a value for a range is a mean over photon energy.", "The lowest plasmon is taken as the first energy at which ε₁ rises through zero with an ε₂ under 2, or under 5 if that zero is sharp. The strongest peak of energy loss can lie far higher. Over 8 eV ε₁ often grazes zero, so the plasmon can be many eV wide, and another zero could have counted. Its energy hasn't been tested against measurement."], "values": {"unscreened_plasma_energy_of_free_electrons_eV": 3.69, "least_unscreened_plasma_energy_over_polarisations_eV": 3.45, "polarisation_of_plasmon_and_onset": "none, as they are those of the mean ε", "lowest_plasmon_eV": 17.74, "interband_onset_eV": null, "reflectance_percent": {"450 nm": 34, "550 nm": 38, "633 nm": 40, "650 nm": 40}, "permittivity_at_633_nm": {"ε1": 6.3, "ε2": 12}, "interband_ε2": {"0.5 eV": 2.9, "0.75 eV": 2.5, "1 eV": 3.9, "1.25 eV": 7.6, "1.5 eV": 9.3, "2 eV": 12, "3 eV": 9.2, "5 eV": 8.8}, "colour_CIELAB": {"L*": 68, "a*": 2, "b*": 5, "C*": 5}, "sunlight_absorbed_by_an_opaque_piece_percent": 60, "daylight_through_a_10_nm_film_percent": 39, "width_of_hyperbolic_range_eV": 0.0, "absorption_of_a_small_sphere_in_water_um2_per_um3": {"400 to 700 nm": 15, "700 to 1350 nm": 6.6}, "mean_interband_ε2_from_800_to_2500_nm": 5.1}, "structure": {"cell": {"a": 6.651, "b": 3.838, "c": 6.711, "beta": 109.22}, "sites": [["Sc", "2m", 0.2584, 0, 0.7701], ["Sc", "2n", 0.2464, 0.5, 0.234], ["Ge", "1a", 0, 0, 0], ["P", "1e", 0.5, 0.5, 0], ["Se", "1f", 0, 0.5, 0.5], ["Se", "1g", 0.5, 0, 0.5]], "relaxed_in": "r²SCAN", "starting_structure": "a calculated one from the Alexandria database"}, "ground_state": {"method": "r²SCAN", "program": "dft", "energy_above_hull_meV_per_atom": 0, "magnetic_order": "none"}, "notes_on_the_results": {"notes": ["The free electrons' plasma energy is 3.69 eV (3.8 along b, 3.8 at 5° from a and 3.5 nearly perpendicular to the ab plane). The mean ε₁ first rises through zero at 0.91 eV, but with an ε₂ of 5.2 that is too damped to count as a plasmon. The lowest zero that is sharp, or has little loss, is the plasmon at 17.74 eV.", "Up to 8 eV, the mean ε₂ of the transitions between bands has local peaks of 12 at 1.9 eV and 8.8 at 5.1 eV. It is already over 1 at 0.3 eV, the lowest energy that is looked at, so no onset is given. A clear window, in which it stays under 1 just above the plasmon, is looked for only where the plasmon lies under 5 eV.", "At 633 nm, depending on the polarisation, the reflectance runs from 38 to 43%, a contrast of 5 points.", "Between 0.5 and 5 eV, a small sphere of it in water absorbs with its most prominent peak at 0.80 eV, where its cross-section for each volume is 16 μm² per μm³ and ε is −2.8 + 3.1i for the polarisation that absorbs most. By 5 eV that cross-section has risen further, to 43. The sphere's plasmon needs ε₁ near −3.5 and a small ε₂.", "From 5.50 eV to 6.61 eV, ε₁ is negative for one polarisation and positive for another, and that is the widest of several such stretches. But to count as hyperbolic it has to be larger in size than ε₂ in both, and no such range is 0.05 eV wide. Within that stretch it comes nearest at 6.20 eV, where ε is −1.1 + 6.3i along b and 1.0 + 6.4i nearly perpendicular to the ab plane."]}, "run_times": {"this_property": ["r²SCAN single point with independent-particle optics (8 atoms, 384 k-points, 192-point k-mesh for the optics, 116 bands, k·p interpolation between the k-points): 98 s on 4 vCPUs (AMD EPYC)."]}}